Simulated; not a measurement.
{"formula": "CsMnHP3O10", "space_group": "C2", "property": "magnetic ground state among collinear orders", "method": {"name": "r²SCAN+U (U = 1.7 eV on Mn)", "program": "dft", "known_error": "On oxides and halides with a U in our tests, it told rightly whether a magnet has a net moment or is an antiferromagnet in 158 of 184, missed measured ordered moments by 0.3 μB on average, and gave an order to 10 of 11 that really have none. Its competing phases and elements may have used one too. Put on one zero, their energies agreed within 0.13 meV per atom in nine of ten, but about one magnetic run in fifty ended in another state."}, "notes": ["The moments are spins alone, and a site's is that within a sphere whose radius is about 0.4 of its atom's shortest bond.", "A label such as O2 counts that element's sites, in the structure's order.", "In our tests on oxides, the gap in r²SCAN with a U missed measured ones by 0.5 eV on average, and was about as often too wide as too narrow."], "caution": "Some of these results are doubtful; see the notes after them.", "structure": {"cell": {"a": 8.998, "b": 8.678, "c": 6.55, "beta": 113.43}, "sites": [["Cs", "2a", 0, 0, 0], ["Mn", "2b", 0, 0.6671, 0.5], ["H", "2b", 0, 0.2516, 0.5], ["P", "2a", 0, 0.5675, 0], ["P", "4c", 0.177, 0.3836, 0.3931], ["O", "4c", 0.0532, 0.2563, 0.359], ["O", "4c", 0.0653, 0.6553, 0.8584], ["O", "4c", 0.1414, 0.4526, 0.1493], ["O", "4c", 0.1492, 0.8314, 0.5204], ["O", "4c", 0.1634, 0.5139, 0.5408]], "relaxed_in": "r²SCAN+U (U = 1.7 eV on Mn)", "starting_structure": "a measured one from the Crystallography Open Database"}, "values": {"magnetic_order": "antiferromagnetic", "kind_of_order_is_decided_in_this_method": true, "net_moment_μB_per_formula_unit": 0.0, "site_moments_μB": {"Mn": [3.36, -3.36], "O2": [0.03, -0.03]}, "list_of_orders": [{"order": "the ground state's order (spins opposed in none of the Mn–Mn pairs at 6.25 Å and all at 6.55 Å)", "energy_meV_per_magnetic_atom": -0.9}, {"order": "parallel spins", "energy_meV_per_magnetic_atom": 0}, {"order": "spins opposed in 1/4 of the Mn–Mn pairs at 6.25 Å and half at 6.55 Å", "energy_meV_per_magnetic_atom": 1.0}, {"order": "spins opposed in half of the Mn–Mn pairs at 6.25 Å and all at 6.55 Å", "energy_meV_per_magnetic_atom": 1.9}, {"order": "spins opposed in all of the Mn–Mn pairs at 6.25 Å and all at 6.55 Å", "energy_meV_per_magnetic_atom": 4.9}]}, "ground_state": {"method": "r²SCAN+U", "program": "dft", "energy_above_hull_meV_per_atom": 0}, "notes_on_the_results": {"notes": ["By their coarse meshes of k-points, the list's energies can be several meV off.", "Spins are parallel out to 6.25 Å, and opposed in all of the Mn–Mn pairs at 6.55 Å and in all at 7.65 Å. The spins form alternating (001) layers, 6.0 Å apart. With its spins parallel, the net moment is 4.00 μB per formula unit, which counts the spin outside the spheres too.", "This is the lowest state found from seven collinear starts. The list's distances and energies, per Mn, are from rougher runs with fewer k-points, on the structure relaxed from parallel spins. With the full k-points, and relaxed only where that promised a gain, this state lies 0.9 meV per Mn below parallel spins. Relaxing this order promised next to no gain, so its structure is the one to which the parallel start relaxed. The list leaves out further states, from +2.7 up.", "The electrons with a U may settle in several states, and this is the lowest that a search found in this cell."]}}